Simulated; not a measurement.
{"formula": "KF", "space_group": "Fm-3m", "property": "the elastic constants, and the bulk, shear and Young's moduli, in HSE06", "method": {"name": "small strains in HSE06, starting from the crystal as relaxed in HSE06", "program": "dft", "run_in": "HSE06", "as_run": ["The DFT code strained the relaxed crystal in HSE06. Its stresses are corrected for a coarse k-mesh by runs of r²SCAN."], "in_general": "The crystal is relaxed in HSE06, with D3 dispersion if its ground state is in HSE06+D3 or has layers, chains or molecules, and strained slightly along each independent direction, in its magnetic order. Each cell's atoms are relaxed on a coarse k-mesh, and r²SCAN's change of stress on a fine one corrects for that, except in magnetic, correlated or nearly gapless insulators. The moduli are Hill's means at 0 K. The DFT code relaxes the crystal and each strained cell's atoms, and gives the stresses. Our own scripts combine them and fit the constants."}, "notes": ["The DFT code strained the relaxed crystal in HSE06. Its stresses are corrected for a coarse k-mesh by runs of r²SCAN."], "values": {"bulk_modulus_in_HSE06_in_GPa": 32, "shear_modulus_in_HSE06_in_GPa": 18, "Young's_modulus_in_HSE06_in_GPa": 45}, "structure": {"cell": {"a": 5.369}, "sites": [["K", "4a", 0, 0, 0], ["F", "4b", 0.5, 0.5, 0.5]], "relaxed_in": "HSE06", "starting_structure": "a measured one from the Crystallography Open Database"}, "notes_on_the_results": {"notes": ["Elastic constants in GPa (atoms relaxed under strains of about 1%): C₁₁ = 65.5, C₁₂ = 14.9, C₄₄ = 14.0.", "A polycrystal, by Hill's mean: bulk modulus 31.8 GPa, shear modulus 17.8 GPa, Young's modulus 45.0 GPa, Poisson's ratio 0.26.", "Held at the hybrid's lattice and not its own, and with its atoms relaxed, r²SCAN gives a bulk modulus of 30.7 GPa and a shear modulus of 17.3 GPa."]}, "run_times": {"this_calculation": ["r²SCAN relaxation in a fixed cell for the elastic constants, 3 runs (2 atoms, 8×8×8 k-mesh, 1 step): 2 to 3 s each on 4 vCPUs (Intel Xeon), summing to 7 s.", "HSE06 relaxation in a fixed cell for the elastic constants, 2 runs (2 atoms, 4×4×4 k-mesh, 1 step): 2 to 3 s each on 16 vCPUs (Intel Xeon).", "r²SCAN single point for the elastic constants, 4 runs (2 atoms): from 1 s (4×4×4 k-mesh) to 1 s (8×8×8 k-mesh) on 4 vCPUs (Intel Xeon), summing to 4 s.", "Together these used 2.1 vCPU-minutes."]}}